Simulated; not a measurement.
{"formula": "CoMo2S4", "space_group": "C2/c", "property": "relaxed structure and formation energy", "method": {"name": "r²SCAN", "program": "dft", "known_error": "On compounds other than oxides and halides in our tests, it missed measured formation enthalpies by 0.06 eV per atom and volumes by 1.6% on average. Its competing phases and elements may have used one too. Put on one zero, their energies agreed within 0.13 meV per atom in nine of ten, but about one magnetic run in fifty ended in another state."}, "notes": ["The hull is built from a list of measured and predicted phases of these elements, in the same method. Most of those were relaxed by a learned potential and then loosely by DFT, which in a few left the potential's cell as it was.", "In our tests the cohesive energies of 22 transition metals missed by 0.4 eV per atom on average, and a compound carries its elements' errors in proportion.", "A label such as Mo1 counts that element's sites, in the structure's order.", "r²SCAN's large moments can open a gap in a chalcogenide or pnictide of Fe, Co or Ni that is really a metal, as FeSe is, though a real gap may also be over twice as wide.", "r²SCAN can choose the wrong magnetic order, or give one to a crystal that really has none.", "r²SCAN puts the magnetic metals Cr, Fe and Co too low in energy beside many of their compounds, so this crystal's energy above the hull may be too high."], "values": {"formation_energy_eV_per_atom": -0.762, "energy_above_hull_meV_per_atom": 75, "cohesive_energy_eV_per_atom": 4.73, "band_gap_eV": 0.09, "gap_is_direct": false, "least_direct_gap_eV": 0.16, "density_g_per_cm3": 5.59, "volume_Å3_per_atom": 16.07, "magnetic_order": "antiferromagnetic", "kind_of_order_is_decided_in_this_method": true, "net_moment_μB_per_formula_unit": 0.0, "dimensions_of_bonding": 3, "is_polar": false, "nearest_neighbours_Å": {"Co–S": 2.35, "Mo–S": 2.35}, "neighbours": {"Co": "6 S at 2.35 to 2.49 Å and 2 Mo at 2.95 and 3.03 Å [CoS₆ octahedron, angles 82 to 96°]", "Mo1 and Mo2": "6 S at 2.35 to 2.62 Å, 3 Mo at 2.75 to 3.02 Å and 1 Co at 2.95 to 3.03 Å [MoS₆ octahedron, uneven bonds, angles 76 to 109°]", "S1": "3 Mo (1 at 2.35 and 2 at 2.44 Å) and 1 Co at 2.37 Å", "S2": "3 Mo (2 at 2.35 and 1 at 2.39 Å) and 1 Co at 2.35 Å", "S3 and S4": "2 Co at 2.44 to 2.49 Å and 3 Mo at 2.44 to 2.62 Å"}, "shortest_distances_of_other_pairs_Å": {"Co–Co": 3.3}, "lowest_mixture_of_other_formulas": [{"formula": "MoS2", "space_group": "P6_3/mmc", "share_of_atoms": 0.857, "formation_energy_eV_per_atom": -0.977, "structure_is_from": "the Materials Project"}, {"formula": "Co", "share_of_atoms": 0.143}], "energy_above_that_mixture_meV_per_atom": 75}, "measured": ["Measured at an unlisted temperature, in space group Cc: a = 11.797 Å, b = 6.550 Å, c = 12.695 Å and β = 115.53° (Vaqueiro et al., Chemistry of Materials 14, 1201, 2002; COD 4002536). The relaxed volume is 1.7% larger. The relaxed crystal is more symmetric than the measured one: its cell's shape differs by strains of up to 0.5%, and its atoms are displaced by up to 0.16 Å.", "The measured magnetic order of its Co atoms is antiferromagnetic, by neutron diffraction, on a powder, for the crystal whose published structure has space group Cc (Vaqueiro et al., Chemistry of Materials, 2002).", "The measured ordered moment of its Co atoms is 2.14 μB, at a low temperature, by neutron diffraction, on a powder, for the crystal whose published structure has space group Cc (Vaqueiro et al., Chemistry of Materials, 2002).", "A real order can be non-collinear, or repeat over a longer distance than any of the few arrangements that are calculated.", "An ordered moment that is measured by neutrons includes the orbital part, and in an antiferromagnet is lowered by zero-point fluctuations of the spins, while a calculated one is the spin within a sphere.", "Measured on CoMo2S4 (Cc): volume 15.78 Å³/atom (diffraction)."], "structure": {"cell": {"a": 11.877, "b": 6.583, "c": 12.806, "beta": 115.98}, "sites": [["Co", "8f", 0.2395, 0.1257, 0.2466], ["Mo", "8f", 0.0912, 0.1528, 0.9928], ["Mo", "8f", 0.0993, 0.4014, 0.494], ["S", "8f", 0.0189, 0.1279, 0.1363], ["S", "8f", 0.0408, 0.3809, 0.6497], ["S", "8f", 0.2334, 0.131, 0.884], ["S", "8f", 0.2467, 0.38, 0.3935]], "relaxed_in": "r²SCAN", "before_relaxation": {"source": "a measured one from the Crystallography Open Database", "space_group": "Cc", "cell": {"a": 11.797, "b": 6.55, "c": 12.695, "beta": 115.53}, "sites": [["Co", "4a", 0, 0.117, 0], ["Co", "4a", 0.011, 0.373, 0.506], ["Mo", "4a", 0.1494, 0.1046, 0.2583], ["Mo", "4a", 0.159, 0.3514, 0.7706], ["Mo", "4a", 0.343, 0.3559, 0.2535], ["Mo", "4a", 0.3476, 0.1029, 0.7476], ["S", "4a", 0.006, 0.12, 0.3726], ["S", "4a", 0.017, 0.37, 0.8779], ["S", "4a", 0.217, 0.128, 0.1085], ["S", "4a", 0.227, 0.377, 0.62], ["S", "4a", 0.271, 0.365, 0.402], ["S", "4a", 0.292, 0.115, 0.9125], ["S", "4a", 0.486, 0.366, 0.145], ["S", "4a", 0.498, 0.122, 0.6581]]}}, "notes_on_the_results": {"notes": ["DFT reaches this structure both by itself and after a learned potential has taken the relaxation's first steps. No distortion of lower symmetry was looked for, except any that an order of spins or orbitals brings, so the crystal may be unstable against one.", "The crystal's relaxation began in space group Cc with 28 atoms in the primitive cell, and ended within 0.03 Å of the higher symmetry of space group C2/c.", "The formation energy is relative to ferromagnetic fcc Co (lower in r²SCAN than its usual form), bcc Mo and orthorhombic S₈.", "Another structure of this formula, one from the Materials Project in space group C2/m, lies 18 meV per atom above the crystal.", "The band gap is indirect, from Γ to a point near k = (0.41, 0, −0.66). The least direct gap lies at Γ. Here k is in the reciprocal axes of the conventional cell."]}, "run_times": {"relaxation_and_ground_state": ["The learned potential PET-OMat, first guess at the structure, which DFT may not use (28 atoms): 13 s on 4 vCPUs (AMD EPYC).", "r²SCAN single point, 37 runs: from 15 s (28 atoms, 24 k-points, spin-polarised) to 3.4 min (56 atoms, 54 k-points, spin-polarised, light settings) on 16 vCPUs (AMD EPYC), summing to 50 min.", "r²SCAN relaxation, 14 runs: from 43 s (28 atoms, 32 k-points, spin-polarised, 9 steps) to 4.8 min (56 atoms, 48 k-points, spin-polarised, 8 steps) on 16 vCPUs (AMD EPYC), summing to 31 min.", "r²SCAN single point, 2 runs (28 atoms, 108 k-points, spin-polarised, light settings): 8.6 to 10 min each on 16 vCPUs (AMD EPYC).", "r²SCAN single point with band energies, 3 runs (28 atoms, 240 k-points, spin-polarised): from 92 s (bands at 79 k-points) to 1.9 min (bands at 16 k-points) on 16 vCPUs (AMD EPYC), summing to 5.2 min.", "Together these used 28 vCPU-hours."]}}